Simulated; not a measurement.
{"film": "amorphous In–Ga–Zn oxide (In:Ga:Zn = 1:2:1)", "defect": "an oxygen vacancy", "method": "Plane-wave PAW DFT in VASP 6.6.1, with the potentials In_d, Ga_d_GW, Zn, O and H, at 450 eV, in a periodic amorphous cell of about 72 metal atoms, made self-consistent at the one k-point (¼, ¼, ¼). Each run begins with a rough one in PBEsol, which in a charged cell gives a BRMIX warning, as it starts from neutral atoms. Every run is a single point at a structure that r²SCAN relaxed in our DFT code, in a cell that a learned potential had quenched. A defect's structure is a minimum from a search about one site. It needn't be the lowest there, nor its charge the stable one. The cell has one defect for about 100 O, and a uniform background cancels any charge. Its O are matched to the perfect film's by the least movement, which also names any vacant site, and a distance from the defect is from the nearest of that site and its H. r²SCAN and LAK are meta-GGAs, and HSE06 is a screened hybrid. A quadrupole coupling, as NMR sees it, is C_Q = eQV_zz/h, where V_zz is the largest principal value in size of the electric field gradient at the nucleus, with the atoms at rest and no spin. η is that tensor's asymmetry, from 0 to 1, and near 1 the sign of C_Q means little. Q is 2.85783 for ²H, −25.58 for ¹⁷O, 772 for ¹¹⁵In, 107 for ⁷¹Ga and 122 for ⁶⁷Zn, in mb (Pyykkö, Mol. Phys. 116, 1328, 2018), the last good to 8%. The cores are frozen, so their polarisation is left out. The atoms described are any H, any hydroxyl's O, the nearest metal to any H on metal and, where electrons are trapped, the nearby metal or pair of metals whose spheres gain most s electrons in r²SCAN. Beside an H, those must also match the metals that hold the electrons in our DFT code. If that leaves no O or no metal, the most changed one is added, which is that within 4 Å whose 1s level the defect moves most, up or down. In, Ga and Zn count as bonded to O within 2.65, 2.35 and 2.5 Å, and to H within 2.45, 2.2 and 2.25, and H to O within 1.3.", "film's_making": "The film is modelled by 8 cubic, periodic and stoichiometric cells of 171 atoms, with no surface and no hydrogen of their own. A learned potential cooled each from a melt, at 10 K/ps from 1,900 to 700 K, at no pressure. r²SCAN relaxed the cells to zero pressure, though a cube keeps a shear stress of about 1 GPa, and aged them: it put a vacancy (neutral, and +2) or a proton at each O, or a hydride beside each metal atom, relaxed, undid that and relaxed again, and kept any form that was over 0.04 eV lower with no O–O or metal–metal bond. A wider search can still find lower ones. A sputtered or ALD film isn't made so, and its structure may differ.", "known_errors": "Against PySCF's r²SCAN with all electrons in 11 small molecules, the gradients at In, Ga and Zn were on average 10 to 12% too small with the usual potentials, and 2 to 4% with semicore ones, which free the next s and p shells. With either they were about 4% too small at O, and 3% too large at H. In four cells of amorphous InGaZnO₄, semicore potentials raised In's by 10%, Ga's by 9% and Zn's by 4%. No value here is corrected for that. In five defects' cells with the usual potentials, a cutoff of 600 eV or four k-points moved an element's in r²SCAN by under 1% on average. No larger cell was tried, and no second code has repeated a film.", "lab_check": "Against seven measured couplings of Zn, Ga and O in crystalline oxides and hydroxides, r²SCAN's median miss was 20%, which misses our bar of 15%, LAK's 20% and HSE06's 18%. r²SCAN's were 20 to 26% too small at three Ga, 43% at the one Zn, and up to 17% too large at three O. With semicore potentials, which we tried afterwards, its median miss was 18%. We found none at In or H, or in a film.", "series": "Quadrupole couplings: oxygen vacancies in amorphous In–Ga–Zn oxide (In:Ga:Zn = 1:2:1)", "cell": {"name": "cell 1, site 136", "atoms_with_no_defect": "In18 Ga36 Zn18 O99", "side_Å": 12.86, "film's_density_g/cm³": 5.66}, "charge": "0", "metals_about_the_vacant_site_in_the_perfect_film": "Ga3", "atoms_within_4_Å_of_the_defect_or_described_below,_by_their_numbers_in_this_cell,_xyz_in_Å": "the vacant site: 0.00 0.00 0.00; Ga 48: 0.40 1.47 0.59; Ga 45: -1.73 0.40 -0.48; Ga 43: 1.36 -1.28 -1.47; O 77: -0.36 -1.86 -1.46; O 138: 1.96 1.85 -0.37; Zn 61: -0.95 -0.01 2.58; O 151: 0.79 1.10 2.43; O 148: -1.57 0.48 -2.33; O 130: -2.53 0.17 1.41; O 116: 1.42 0.25 -2.54; O 89: -0.15 -1.74 2.34; O 93: 2.66 -1.35 -0.20; O 166: -3.00 -1.19 -0.58; O 146: -2.81 2.07 -0.38; Ga 19: 1.79 2.02 -2.26; O 133: -0.04 3.40 1.18; In 3: -1.88 -3.09 -0.67; In 11: -1.50 -1.38 -3.34; O 154: 0.28 3.06 -2.56", "nuclei": [{"nucleus": "¹⁷O of atom 133", "is": "the most changed O within 4 Å", "neighbours_(and_how_many_O_each_metal_has)": "Ga at 1.92 Å (4 O), Zn at 1.99 Å (4 O), Ga at 2.06 Å (3 O), In at 2.39 Å (6 O)", "from_the_defect_Å": 3.6, "in_the_perfect_film": "Ga at 1.85 Å (4 O), Zn at 1.91 Å (4 O), In at 2.15 Å (6 O)", "moved_from_there_Å": 0.4, "in_the_perfect_film_in_r²SCAN": {"C_Q_MHz": 5.83, "η": 0.23}, "C_Q_MHz": {"r²SCAN": -2.66, "LAK": -2.54, "HSE06": -2.71}, "η": {"r²SCAN": 0.14, "LAK": 0.1, "HSE06": 0.18}}, {"nucleus": "⁷¹Ga of atom 48", "is": "a metal with a share of the trapped electrons", "neighbours": "O at 1.88, 1.92 and 2.06 Å; nearest metal Ga at 2.61 Å", "from_the_defect_Å": 1.63, "in_the_perfect_film": "O at 1.89, 1.91, 1.93, 1.98 and 2.02 Å; nearest metal Ga at 2.75 Å", "moved_from_there_Å": 1.54, "s_electrons_gained_in_r²SCAN": 0.19, "in_the_perfect_film_in_r²SCAN": {"C_Q_MHz": 14.8, "η": 0.34}, "C_Q_MHz": {"r²SCAN": 27.6, "LAK": 28.6, "HSE06": 28.5}, "η": {"r²SCAN": 0.84, "LAK": 0.89, "HSE06": 0.86}}, {"nucleus": "⁷¹Ga of atom 45", "is": "a metal with a share of the trapped electrons", "neighbours": "O at 1.86, 1.99, 2.03 and 2.07 Å; nearest metal Ga at 2.61 Å", "from_the_defect_Å": 1.84, "in_the_perfect_film": "O at 1.86, 1.88, 1.92, 1.98 and 2.06 Å; nearest metal Ga at 2.90 Å", "moved_from_there_Å": 0.17, "s_electrons_gained_in_r²SCAN": 0.05, "in_the_perfect_film_in_r²SCAN": {"C_Q_MHz": -11.2, "η": 0.74}, "C_Q_MHz": {"r²SCAN": 19.8, "LAK": 20.7, "HSE06": 20.6}, "η": {"r²SCAN": 0.82, "LAK": 0.74, "HSE06": 0.82}}], "other_atoms_within_4_Å": {"columns": "the atom (and its neighbours), its distance from the defect in Å, C_Q in MHz in the perfect film in r²SCAN, the same here in r²SCAN, LAK and HSE06, and η here in r²SCAN", "rows": ["Ga 43 (4 O, was 5 O) 2.38 -19.0 -19.4 -19.5 -20.4 0.95", "O 77 (In2Ga) 2.40 4.65 4.89 4.66 5.09 0.77", "O 138 (Ga3) 2.72 4.42 5.45 5.12 5.63 0.06", "Zn 61 (4 O) 2.75 33.7 32.8 33.4 33.0 0.60", "O 151 (InGaZn2) 2.79 -2.70 -3.59 -3.47 -3.61 0.45", "O 148 (InGaZn) 2.86 5.76 5.81 5.48 6.03 0.16", "O 130 (Ga3Zn) 2.90 2.91 2.83 2.74 2.89 0.62", "O 116 (Ga3) 2.92 5.31 5.28 4.96 5.49 0.45", "O 89 (Ga2Zn) 2.92 4.99 4.72 4.36 4.94 0.63", "O 93 (Ga2Zn2, was Ga2Zn) 2.99 3.50 -4.05 -3.86 -4.18 0.49", "O 166 (InGa2Zn) 3.28 1.73 1.63 1.59 1.66 0.32", "O 146 (InGa2Zn, was Ga2Zn) 3.51 3.01 1.41 1.40 1.42 0.37", "Ga 19 (4 O) 3.52 11.1 -16.7 -16.7 -17.2 0.81", "In 3 (6 O) 3.68 207 195 192 205 0.55", "In 11 (5 O) 3.91 -164 118 117 122 0.52", "O 154 (Ga2Zn) 4.00 4.70 4.69 4.36 4.89 0.54"]}, "run_times": ["r²SCAN ground state, with core levels and field gradients, in VASP, 2 runs (170 to 171 atoms): 694 to 837 s each on 16 vCPUs (AMD EPYC).", "LAK ground state, with core levels and field gradients, in VASP (170 atoms): 815 s on 16 vCPUs (Intel Xeon).", "HSE06 ground state, with core levels and field gradients, in VASP (170 atoms): 4,020 s on 16 vCPUs (Intel Xeon)."]}